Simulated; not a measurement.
{"formula": "La3Ir2Pd2Ge4", "space_group": "Immm", "property": "Mössbauer parameters", "of": {"nucleus": "193Ir"}, "method": {"name": "r²SCAN", "program": "dft", "known_error": "These runs use's own PAW data, which differ from the ground state's."}, "notes": ["Spin–orbit coupling is left out, which can move the gradients at and beside Ir. In our tests it moved some heavy elements' by next to nothing, and Bi's in Bi₂Se₃ by over half."], "values": {"sites": {"Ir": {"isomer_shift_mm_per_s": -0.44, "quadrupole_splitting_mm_per_s": -0.31, "Vzz_1e21_V_per_m2": -1.96, "asymmetry": 0.28, "Vzz_axis": "along a"}}}, "structure": {"cell": {"a": 4.172, "b": 4.32, "c": 25.471}, "sites": [["La", "2a", 0, 0, 0], ["La", "4j", 0.5, 0, 0.3521], ["Ir", "4i", 0, 0, 0.25], ["Pd", "4j", 0.5, 0, 0.0995], ["Ge", "4i", 0, 0, 0.4507], ["Ge", "4j", 0.5, 0, 0.1982]], "relaxed_in": "r²SCAN", "starting_structure": "a calculated one from the Open Quantum Materials Database"}, "ground_state": {"method": "r²SCAN", "program": "dft", "energy_above_hull_meV_per_atom": 0, "magnetic_order": "none"}, "notes_on_the_results": {"notes": ["The parameters are for atoms at rest. Velocities are for the γ ray of 73 keV. The splitting has the sign of eQVzz, for the ground level's tabulated quadrupole moment Q of +751 mb (Stone, IAEA, INDC(NDS)-0833, 2021).", "At Ir, a coarser mesh of k-points changes the quadrupole splitting by 0.02 mm/s.", "By Löwdin's projections in the DFT code, Ir's d orbitals hold 8.06 electrons, and dxy + dx²−y² − (dxz + dyz)/2 − dz² is +0.09, with z along the axis of Vzz. These counts move charge from anions to cations, so they compare only between sites with like neighbours, and to about 0.03 electron. A positive imbalance makes Vzz more positive, but uneven p orbitals, which aren't counted, often outweigh it.", "The isomer shift is against Ir metal, from the density at the nucleus by a straight line that is fitted to the measured shifts of 7 sites. So few sites make the known error itself unsure, and five of them are complex ions, which we calculated in salts of our own choice."]}, "run_times": {"this_property": ["r²SCAN single point with electric field gradients (11 atoms, 880 k-points): 3.2 min on 4 vCPUs (Intel Xeon).", "r²SCAN single point with electric field gradients on a coarser k-mesh as a check (11 atoms, 400 k-points): 61 s on 4 vCPUs (Intel Xeon).", "r²SCAN single point (11 atoms, 400 k-points): 58 s on 4 vCPUs (AMD EPYC).", "Together these used 21 vCPU-minutes."]}}